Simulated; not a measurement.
{"formula": "BaIn2P2", "space_group": "P2_1/c", "property": "refractive index and optical absorption", "method": {"name": "r²SCAN+rVV10 by independent particles, moved to HSE06's gap, without excitons, local fields, phonons or spin–orbit coupling", "program": "dft", "known_error": "In our tests on 54 crystals with direct gaps over 1.2 eV, it missed the refractive index measured below the gap by 3% on average, while Abbe numbers were about a quarter too high, and absorption near the edge was often only half the measured."}, "notes": ["The onsets share the error of HSE06's gap. In our tests on 150 semiconductors to which it gave 1 to 4 eV, HSE06 missed the measured gap by 0.3 eV on average, and was up to about 1 eV too narrow in ionic ones.", "Coordinates of k are in the reciprocal axes of the conventional cell.", "The remaining notes are on the crystal's structure and ground state.", "The gap in r²SCAN+rVV10 is typically 20 to 30% too narrow, by our tests."], "caution": "Some of these results are doubtful; see the notes after them.", "values": {"refractive_index_at_long_wavelengths": 3.26, "electronic_permittivity": 10.6, "refractive_index_at_589_nm": 4.22, "refractive_index_at_589_nm_by_polarisation": {"nearly perpendicular to the bc plane": 3.96, "at 8° from c": 4.27, "along b": 4.43}, "birefringence_at_long_wavelengths": 0.145, "birefringence_at_589_nm": 0.473, "abbe_number": null, "onset_of_direct_absorption_at_1_per_μm_eV": 1.95, "onset_above_band_gap_eV": 0.27, "onset_of_direct_absorption_at_10_per_μm_eV": 2.25, "direct_absorption_at_589_nm_per_μm": 4.8, "efficiency_of_an_ideal_solar_cell_0.5_μm_thick_by_direct_absorption_percent": 20.6}, "structure": {"cell": {"a": 7.562, "b": 10.301, "c": 7.873, "beta": 116.52}, "sites": [["Ba", "4e", 0.0803, 0.1039, 0.2671], ["In", "4e", 0.425, 0.7124, 0.8781], ["In", "4e", 0.4316, 0.0106, 0.76], ["P", "4e", 0.2038, 0.6769, 0.0461], ["P", "4e", 0.2802, 0.1174, 0.9646]], "relaxed_in": "r²SCAN+rVV10", "starting_structure": "a guess, made by putting other elements into another crystal's structure, and relaxing or resizing it with learned potentials"}, "ground_state": {"method": "r²SCAN+rVV10", "program": "dft", "energy_above_hull_meV_per_atom": 35, "magnetic_order": "none"}, "notes_on_the_results": {"notes": ["Every transition is moved up by 0.27 eV, which makes the least direct gap 1.82 eV, as in HSE06. The band gap in HSE06 is 1.68 eV, and without phonons nothing is absorbed between the two.", "The transition across r²SCAN+rVV10's least direct gap, at a point near k = (0.23, 0.31, −0.13), is weak: its Kane energy 2|p|²/m is 0.11 eV, as a mean over polarisations. The first transition at that point whose mean Kane energy is 1 eV or more lies 0.80 eV higher.", "Some polarisation reaches 1 per μm at 1.91 eV, and at 2.08 eV all of them do, a spread of 0.17 eV. The first polarisation lies along b and the last at 40° from a, 90° apart.", "Up to 9 eV, the mean ε₂, smoothed by 0.1 eV, has a peak of 18 at 4.0 eV.", "Light of 589 nm lies above the direct gap, so the index there is the real part of a complex one, which we haven't tested and which can change fast with the wavelength. The mean index rises by 0.3611 from 656 to 486 nm, for an Abbe number of 8.9, which doesn't count, since the crystal absorbs at or near those wavelengths.", "Sunlight (AM1.5G) offers 23.2 mA/cm² above the band gap of 1.68 eV, of which a film 500 nm thick on a mirror, with no reflection at its front, absorbs 16.4 by direct transitions. With only the radiative loss of a perfect absorber with that gap, a film's efficiency would be 20.6%.", "The remaining notes are on the crystal's structure and ground state.", "The crystal lies 35 meV per atom above another structure of this formula, a measured one (COD 2017325) in space group P2_1/m."]}, "run_times": {"this_property": ["HSE06 single point with band energies (20 atoms, 32 k-points, bands at 7 k-points): 54 s on 32 vCPUs (Intel Xeon).", "r²SCAN+rVV10 single point with independent-particle optics (20 atoms, 45 k-points, 210 bands, k·p interpolation between the k-points): 43 s on 16 vCPUs (AMD EPYC).", "r²SCAN+rVV10 single point with independent-particle optics (20 atoms, 45 k-points, 1 k-point for the optics, 57 empty bands): 15 s on 16 vCPUs (AMD EPYC).", "Together these used 44 vCPU-minutes."]}}